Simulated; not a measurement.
{"formula": "BiMnSe2Br", "space_group": "Pnma", "property": "infrared spectrum", "method": {"name": "r²SCAN+rVV10, from the harmonic vibrations at Γ and the Born charges, with those charges from Berry phases, and with the electronic permittivity in PBEsol+U (U = 3.9 eV on Mn)", "program": "dft", "known_error": "In our tests of r²SCAN on 200 measured infrared and Raman lines of 41 crystals, half of the frequencies were within 1.6% and nine in ten within 7%, soft ones worst, but no intensity was compared with a measurement; none of those tests was on a magnet."}, "notes": ["By symmetry, the optical modes are 10Ag + 5B1g + 10B2g + 5B3g, seen in Raman spectra alone; 9B1u + 4B2u + 9B3u, seen in infrared spectra alone; and 5Au, seen in neither.", "Only a few kinds of bond are examined in naming a mode's motion, so it may also stretch others.", "The magnetic order has less symmetry than the atoms, and the modes are averaged over its domains, so any splitting that it causes is left out.", "The lines are at their harmonic, transverse frequencies. Stability away from Γ wasn't calculated. Intensities are areas, averaged over directions and for a mole of the formula as it's written. A relative one has the largest as 100, and is null where symmetry forbids the line. Brackets give the direction of the field that is absorbed. Only the main shares of the kinetic energy are given.", "The values leave out spin–orbit coupling.", "The remaining notes are on the crystal's structure and ground state.", "Without spin–orbit coupling, the gap in r²SCAN+rVV10 of a compound of Pb, Bi or Po can be far wider than the real one, as it is in PbTe and Bi₂Te₃.", "With spin–orbit coupling a gap in r²SCAN+rVV10 is usually too narrow, so it needn't be nearer the real one than the gap without.", "r²SCAN+rVV10 can choose the wrong magnetic order, or give one to a crystal that really has none."], "caution": "Some of these results are doubtful; see the notes after them.", "structure": {"cell": {"a": 9.868, "b": 4.022, "c": 12.853}, "sites": [["Bi", "4c", 0.1968, 0.25, 0.0318], ["Mn", "4c", 0.4943, 0.25, 0.76], ["Se", "4c", 0.2487, 0.25, 0.6792], ["Se", "4c", 0.445, 0.25, 0.3814], ["Br", "4c", 0.067, 0.25, 0.3897]], "relaxed_in": "r²SCAN+rVV10", "starting_structure": "a calculated one from the Open Quantum Materials Database"}, "values": {"infrared_active_lines": 22, "strongest_line_cm-1": 118, "its_intensity_km_per_mol": 395, "total_intensity_km_per_mol": 1443, "highest_polar_longitudinal_frequency_cm-1": 228, "lines": [{"frequency_cm-1": 33, "symmetry": "Au", "relative_intensity": null, "raman_active": false, "kinetic_energy": "Bi 76%, Se 19%"}, {"frequency_cm-1": 36, "symmetry": "B1g", "relative_intensity": null, "raman_active": true, "kinetic_energy": "Bi 88%"}, {"frequency_cm-1": 37, "symmetry": "B3g", "relative_intensity": null, "raman_active": true, "kinetic_energy": "Bi 90%"}, {"frequency_cm-1": 40, "symmetry": "B2g", "relative_intensity": null, "raman_active": true, "kinetic_energy": "Bi 72%, Se 22%"}, {"frequency_cm-1": 41, "symmetry": "Ag", "relative_intensity": null, "raman_active": true, "kinetic_energy": "Se 38%, Bi 23%, Br 23%"}, {"frequency_cm-1": 41, "symmetry": "B1u (∥ c)", "relative_intensity": 0, "raman_active": false, "kinetic_energy": "Bi 77%, Se 19%"}, {"frequency_cm-1": 42, "symmetry": "B3u (∥ a)", "relative_intensity": 0, "raman_active": false, "kinetic_energy": "Br 35%, Bi 34%, Se 26%"}, {"frequency_cm-1": 56, "symmetry": "B2u (∥ b)", "relative_intensity": 15, "raman_active": false, "kinetic_energy": "Bi 42%, Br 35%, Mn 20%"}, {"frequency_cm-1": 58, "symmetry": "Ag", "relative_intensity": null, "raman_active": true, "kinetic_energy": "Bi 52%, Mn 21%"}, {"frequency_cm-1": 60, "symmetry": "Au", "relative_intensity": null, "raman_active": false, "kinetic_energy": "Br 60%, Mn 32%"}, {"frequency_cm-1": 61, "symmetry": "B1g", "relative_intensity": null, "raman_active": true, "kinetic_energy": "Br 47%, Mn 46%"}, {"frequency_cm-1": 62, "symmetry": "B3u (∥ a)", "relative_intensity": 7, "raman_active": false, "kinetic_energy": "Bi 38%, Br 24%, Se 24%"}, {"frequency_cm-1": 65, "symmetry": "Ag", "relative_intensity": null, "raman_active": true, "kinetic_energy": "Bi 69%, Se 19%"}, {"frequency_cm-1": 66, "symmetry": "B1u (∥ c)", "relative_intensity": 4, "raman_active": false, "kinetic_energy": "Br 87%"}, {"frequency_cm-1": 67, "symmetry": "B3g", "relative_intensity": null, "raman_active": true, "kinetic_energy": "Br 50%, Mn 46%"}, {"frequency_cm-1": 71, "symmetry": "B2g", "relative_intensity": null, "raman_active": true, "kinetic_energy": "Bi 62%, Se 16%"}, {"frequency_cm-1": 80, "symmetry": "B2g", "relative_intensity": null, "raman_active": true, "kinetic_energy": "Br 93%"}, {"frequency_cm-1": 81, "symmetry": "B3u (∥ a)", "relative_intensity": 0, "raman_active": false, "kinetic_energy": "Br 50%, Bi 31%"}, {"frequency_cm-1": 88, "symmetry": "B2u (∥ b)", "relative_intensity": 49, "raman_active": false, "kinetic_energy": "Se 69%, Br 21%"}, {"frequency_cm-1": 89, "symmetry": "Au", "relative_intensity": null, "raman_active": false, "kinetic_energy": "Se 80%"}, {"frequency_cm-1": 89, "symmetry": "Ag", "relative_intensity": null, "raman_active": true, "kinetic_energy": "Br 72%"}, {"frequency_cm-1": 90, "symmetry": "B2g", "relative_intensity": null, "raman_active": true, "kinetic_energy": "Br 50%, Mn 22%"}, {"frequency_cm-1": 92, "symmetry": "B1u (∥ c)", "relative_intensity": 9, "raman_active": false, "kinetic_energy": "Br 59%, Bi 20%"}, {"frequency_cm-1": 98, "symmetry": "B3u (∥ a)", "relative_intensity": 12, "raman_active": false, "kinetic_energy": "Br 39%, Mn 37%, Se 20%"}, {"frequency_cm-1": 101, "symmetry": "Ag", "relative_intensity": null, "raman_active": true, "kinetic_energy": "Br 43%, Mn 26%, Se 19%"}, {"frequency_cm-1": 104, "symmetry": "B3g", "relative_intensity": null, "raman_active": true, "kinetic_energy": "Se 71%, Br 22%"}, {"frequency_cm-1": 108, "symmetry": "B1g", "relative_intensity": null, "raman_active": true, "kinetic_energy": "Se 66%, Br 26%"}, {"frequency_cm-1": 114, "symmetry": "B1u (∥ c)", "relative_intensity": 34, "raman_active": false, "kinetic_energy": "Se 81%", "motion": "stretches Mn–Se"}, {"frequency_cm-1": 118, "symmetry": "B2u (∥ b)", "relative_intensity": 100, "raman_active": false, "kinetic_energy": "Mn 57%, Br 21%, Se 19%", "motion": "stretches Mn–Br"}, {"frequency_cm-1": 124, "symmetry": "B2g", "relative_intensity": null, "raman_active": true, "kinetic_energy": "Se 92%"}, {"frequency_cm-1": 124, "symmetry": "Au", "relative_intensity": null, "raman_active": false, "kinetic_energy": "Mn 54%, Br 28%, Se 16%", "motion": "stretches Mn–Br"}, {"frequency_cm-1": 135, "symmetry": "B3g", "relative_intensity": null, "raman_active": true, "kinetic_energy": "Mn 40%, Se 32%, Br 27%", "motion": "stretches Mn–Br and Mn–Se"}, {"frequency_cm-1": 136, "symmetry": "B1g", "relative_intensity": null, "raman_active": true, "kinetic_energy": "Mn 45%, Se 29%, Br 26%", "motion": "stretches Mn–Br and Mn–Se"}, {"frequency_cm-1": 139, "symmetry": "Ag", "relative_intensity": null, "raman_active": true, "kinetic_energy": "Se 81%"}, {"frequency_cm-1": 139, "symmetry": "B1u (∥ c)", "relative_intensity": 50, "raman_active": false, "kinetic_energy": "Mn 67%, Se 19%", "motion": "stretches Mn–Br and Mn–Se"}, {"frequency_cm-1": 143, "symmetry": "B3u (∥ a)", "relative_intensity": 0, "raman_active": false, "kinetic_energy": "Se 82%", "motion": "stretches Mn–Se"}, {"frequency_cm-1": 144, "symmetry": "Au", "relative_intensity": null, "raman_active": false, "kinetic_energy": "Se 83%"}, {"frequency_cm-1": 145, "symmetry": "B1g", "relative_intensity": null, "raman_active": true, "kinetic_energy": "Se 87%"}, {"frequency_cm-1": 145, "symmetry": "B3u (∥ a)", "relative_intensity": 11, "raman_active": false, "kinetic_energy": "Mn 65%, Br 24%", "motion": "stretches Mn–Br"}, {"frequency_cm-1": 147, "symmetry": "B3g", "relative_intensity": null, "raman_active": true, "kinetic_energy": "Se 83%"}, {"frequency_cm-1": 150, "symmetry": "B2u (∥ b)", "relative_intensity": 0, "raman_active": false, "kinetic_energy": "Se 77%"}, {"frequency_cm-1": 154, "symmetry": "Ag", "relative_intensity": null, "raman_active": true, "kinetic_energy": "Mn 40%, Br 35%, Se 25%", "motion": "stretches Mn–Br"}, {"frequency_cm-1": 158, "symmetry": "B2g", "relative_intensity": null, "raman_active": true, "kinetic_energy": "Br 34%, Se 33%, Mn 29%", "motion": "stretches Mn–Br"}, {"frequency_cm-1": 166, "symmetry": "B1u (∥ c)", "relative_intensity": 5, "raman_active": false, "kinetic_energy": "Se 76%"}, {"frequency_cm-1": 166, "symmetry": "B2g", "relative_intensity": null, "raman_active": true, "kinetic_energy": "Se 53%, Mn 41%", "motion": "stretches Mn–Se"}, {"frequency_cm-1": 171, "symmetry": "B3u (∥ a)", "relative_intensity": 15, "raman_active": false, "kinetic_energy": "Se 68%, Bi 21%"}, {"frequency_cm-1": 174, "symmetry": "B1u (∥ c)", "relative_intensity": 8, "raman_active": false, "kinetic_energy": "Se 74%"}, {"frequency_cm-1": 175, "symmetry": "Ag", "relative_intensity": null, "raman_active": true, "kinetic_energy": "Se 67%, Mn 20%"}, {"frequency_cm-1": 181, "symmetry": "B2g", "relative_intensity": null, "raman_active": true, "kinetic_energy": "Se 63%, Mn 21%"}, {"frequency_cm-1": 182, "symmetry": "B1u (∥ c)", "relative_intensity": 0, "raman_active": false, "kinetic_energy": "Mn 52%, Se 30%, Bi 17%", "motion": "stretches Mn–Se"}, {"frequency_cm-1": 188, "symmetry": "Ag", "relative_intensity": null, "raman_active": true, "kinetic_energy": "Se 70%, Bi 19%"}, {"frequency_cm-1": 188, "symmetry": "B2g", "relative_intensity": null, "raman_active": true, "kinetic_energy": "Se 77%, Bi 17%"}, {"frequency_cm-1": 195, "symmetry": "B3u (∥ a)", "relative_intensity": 18, "raman_active": false, "kinetic_energy": "Se 65%, Bi 22%"}, {"frequency_cm-1": 199, "symmetry": "B1u (∥ c)", "relative_intensity": 4, "raman_active": false, "kinetic_energy": "Se 60%, Mn 26%"}, {"frequency_cm-1": 204, "symmetry": "B2g", "relative_intensity": null, "raman_active": true, "kinetic_energy": "Mn 66%, Se 28%", "motion": "stretches Mn–Se"}, {"frequency_cm-1": 212, "symmetry": "B3u (∥ a)", "relative_intensity": 22, "raman_active": false, "kinetic_energy": "Se 62%, Mn 33%", "motion": "stretches Mn–Se"}, {"frequency_cm-1": 212, "symmetry": "Ag", "relative_intensity": null, "raman_active": true, "kinetic_energy": "Se 58%, Mn 40%", "motion": "stretches Mn–Se"}]}, "ground_state": {"method": "r²SCAN+rVV10", "program": "dft", "energy_above_hull_meV_per_atom": 0, "magnetic_order": "antiferromagnetic"}, "notes_on_the_results": {"notes": ["Those differ slightly, which adds to the error of any difference between the runs, and can by itself fail a check.", "HSE06 gave no electronic permittivity. The response to a field didn't converge with the k-points of our usual mesh, and no finer one was run. So PBEsol stood in for HSE06, with a U of 3.9 eV on Mn. In our tests PBEsol+U's value was 8 to 34% above HSE06's in seven magnets, and 81% in one with a narrow gap, so it doesn't compare well with another crystal's in HSE06.", "The Born charges, as means over directions and each element's atoms, are 4.25 for Bi, 2.91 for Mn, −2.63 for Se and −1.91 for Br. A line's dipole needn't follow from the mean Born charges, since their principal values run from 2.99 to 5.89 for Bi, from 2.20 to 3.60 for Mn, from −3.42 to −1.35 for Se and from −2.49 to −1.25 for Br.", "The remaining notes are on the crystal's structure and ground state.", "The ground state's band edges weren't searched for again with spin–orbit coupling, so its gap with that may be too wide."]}, "run_times": {"this_property": ["r²SCAN+rVV10 finite-difference Γ-point phonons with their ground state (40 atoms, 24 k-points, spin-polarised): 26 min on 16 vCPUs (AMD EPYC).", "r²SCAN+rVV10 single point with Berry-phase polarisation, 31 runs (40 atoms, 36 k-points, spin-polarised): 36 s to 2.4 min each on 16 vCPUs, summing to 48 min.", "HSE06 single point (40 atoms, 6 k-points, spin-polarised): 1.8 min on 16 vCPUs (AMD EPYC).", "HSE06 DFPT permittivity and Born charges with their ground state (40 atoms, 6 k-points, spin-polarised): 2.7 h on 32 vCPUs (AMD EPYC).", "PBEsol+U single point, 2 runs (40 atoms, spin-polarised): 14 s (12 k-points) and 20 s (40 k-points) on 16 vCPUs (AMD EPYC).", "PBEsol+U single point with band energies, 2 runs (40 atoms, 40 k-points, spin-polarised): 73 s (bands at 28 k-points) and 85 s (bands at 49 k-points) on 16 vCPUs (AMD EPYC).", "PBEsol+U DFPT permittivity and Born charges with their ground state (40 atoms, 6 k-points, spin-polarised): 11 min on 16 vCPUs (AMD EPYC).", "PBEsol+U DFPT permittivity and Born charges with their ground state (40 atoms, 24 k-points, 72-point k-mesh for the density and further k-points of its own for the field's response, spin-polarised): 33 min on 32 vCPUs (Intel Xeon).", "Together these used 130 vCPU-hours."]}}